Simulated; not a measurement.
{"formula": "AgNpI6", "space_group": "C2/m", "property": "orbital make-up of the electronic states", "method": {"name": "r²SCAN+rVV10, with Löwdin's projections of the states", "program": "our DFT code", "known_error": "In our tests on 61 crystals, our DFT code and VASP agreed within 0.05 eV on a centre and 1 point on a share nine times in ten, but another choice of orbitals often changes a share by 10 to 60% of itself, and typically moves a centre by 0.1 eV, or by 0.3 for an early metal's d and 0.7 for a metal's p."}, "notes": ["Our DFT code projects the states on free atoms' orbitals, made orthogonal by Löwdin's method, and our own script averages over energy, so counts and shares are approximate.", "A shell's centre is the mean energy of the middle 80% of its filled states, over all its element's atoms, and its marks are the means around their 10% and 90% points. Its count includes its share of the bonds, so a formally empty shell has one too.", "Energies are from the Fermi level, and states are counted down to −12 eV, or −17 for Np 6d and I 5p. A shell may have gaps between its marks, so its centre is a mean and needn't be a level. Weight in a distant band can pull a mark far out, and the centre too.", "In reality the 5f states of Np are much changed by spin–orbit coupling and by correlation, which are left out, so their figures are only a rough guide.", "Densities of states are of both spins, and are converged to about 5%, except beside narrow peaks and in dips. Those at the Fermi level are averaged over about 0.1 eV, so beside a steep edge they take in its tail.", "The rest of the states lies in shells that aren't named, such as most elements' outer s, or in no orbital, as between the atoms. Most metals' empty p shells aren't projected on, so their neighbours' counts and shares take in part of that weight.", "The d shell of Np is wide enough to take in part of the neighbours' states, so its weight in the filled states and at the Fermi level can be too high.", "These states are calculated without spin–orbit coupling, which would split I 5p.", "The remaining notes are on the crystal's structure and ground state.", "A partly filled 5f shell has several states in r²SCAN, and a calculation can end in one that is up to 0.1 eV per atom above the lowest, with another gap and another ranking of the magnetic orders.", "The ground state's moments on neptunium are the spins alone, without the orbital moments that spin–orbit coupling brings. The real moments on neptunium, and their order, may be quite different, or they may vanish.", "r²SCAN puts the filled 5f levels of neptunium too high and the empty ones too low, which can close a gap.", "Without a U, r²SCAN+rVV10 can turn an insulating oxide or halide with moments into a metal.", "r²SCAN+rVV10 can give a metal moments that are too large, or that the real one lacks, and can choose the wrong order."], "structure": {"cell": {"a": 7.426, "b": 12.38, "c": 7.475, "beta": 113.33}, "sites": [["Ag", "2a", 0, 0, 0], ["Np", "2d", 0, 0.5, 0.5], ["I", "4i", 0.2669, 0, 0.7369], ["I", "8j", 0.2316, 0.1689, 0.2383]], "relaxed_in": "r²SCAN+rVV10", "starting_structure": "a calculated one from the Alexandria database"}, "values": {"filled_shells": {"Ag 4d": {"electrons_per_atom": 9.7, "centre_eV": -3.83, "lower_mark_eV": -4.5, "upper_mark_eV": -2.2}, "Np 6d": {"electrons_per_atom": 2.3, "centre_eV": null, "lower_mark_eV": null, "upper_mark_eV": -1.3}, "Np 5f": {"electrons_per_atom": 4.0, "centre_eV": -1.04, "lower_mark_eV": -1.7, "upper_mark_eV": -0.5}, "I 5p": {"electrons_per_atom": 5.2, "centre_eV": -1.79, "lower_mark_eV": -3.5, "upper_mark_eV": -0.5}}, "states_at_the_fermi_level_per_eV_per_atom": 0.25, "mean_states_per_eV_per_atom_in_ranges_from_the_fermi_level": {"−1.5 to 0 eV": 1.48, "−0.3 to 0 eV": 0.56, "0 to 0.3 eV": 0.33, "0 to 1.5 eV": 0.42}, "shares_at_the_fermi_level_percent": {"I 5p": 75, "Ag 4d": 13, "Np 5f": 10, "the rest": 1}, "states_at_the_fermi_level_per_eV_per_atom_of_its_element": {"Ag 4d": 0.25, "Np 6d": 0.01, "Np 5f": 0.2, "I 5p": 0.25}}, "ground_state": {"method": "r²SCAN+rVV10", "program": "our DFT code", "energy_above_hull_meV_per_atom": 37, "magnetic_order": "antiferromagnetic"}, "notes_on_the_results": {"notes": ["Part of Np 6d lies far down, among the s bands, which pull its lower mark down to −12.0 eV, and can pull its centre too, which comes out at −3.54 eV, so neither is given as a value.", "Within 1.5 eV of the Fermi level the density of states, per eV and atom and averaged over about 0.1 eV, is highest (2.23) at −0.60 eV. It stays above half of that from −2.38 to −0.38 eV, which reaches beyond those 1.5 eV. Unaveraged, it is under 0.002, as in a gap or a very light band, from about +0.43 to +0.88 eV.", "The remaining notes are on the crystal's structure and ground state.", "Spin–orbit coupling takes the ground state's density of states at the Fermi level from 0.25 to 0.35 per eV per atom."]}, "run_times": {"this_property": ["Our DFT code, r²SCAN+rVV10 single point with density of states (16 atoms, 100 k-points, 540-point k-mesh for the density of states, spin-polarised): 25 min on 16 vCPUs (Intel Xeon)."]}}